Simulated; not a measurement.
{"formula": "Ca5Pd6Ag", "space_group": "Immm", "property": "plasma frequency and Fermi velocity", "method": {"name": "r²SCAN", "program": "The DFT code and BoltzTraP2 26.3.1", "known_error": "In our tests on 28 metals, its plasma frequencies missed the measured ones by 13% in the median and were mostly too high, most of all in the magnets Fe and FeSn, at 1.7 and 2.6 times the measured."}, "notes": ["BoltzTraP2 interpolated the bands from 7201 irreducible k-points. The sums over the Fermi surface are at 300 K, without spin–orbit coupling. The plasma frequency is Drude's, unscreened. All electrons are taken to have one mean free path λ, which isn't calculated. Correlations that make electrons heavier are left out."], "values": {"plasma_frequency_eV": 4.49, "rms_fermi_velocity_1e5_m_per_s": 6.26, "resistivity_times_mean_free_path_1e-16_ohm_m2": 16.3, "lowest_plasma_frequency_eV": 4.27, "highest_plasma_frequency_eV": 4.61, "resistivity_times_mean_free_path_along_best_axis_1e-16_ohm_m2": 14.7, "resistivity_times_mean_free_path_along_worst_axis_1e-16_ohm_m2": 17.7}, "structure": {"cell": {"a": 4.764, "b": 7.091, "c": 14.39}, "sites": [["Ca", "2a", 0, 0, 0], ["Ca", "4i", 0, 0, 0.3463], ["Ca", "4j", 0.5, 0, 0.1724], ["Pd", "4h", 0, 0.2561, 0.5], ["Pd", "8l", 0, 0.2533, 0.1613], ["Ag", "2d", 0.5, 0, 0.5]], "relaxed_in": "r²SCAN", "starting_structure": "a calculated one from the Alexandria database"}, "ground_state": {"method": "r²SCAN", "program": "dft", "energy_above_hull_meV_per_atom": 87, "magnetic_order": "none"}, "notes_on_the_results": {"notes": ["The plasma frequency is 4.61 eV along a, 4.56 along b and 4.27 along c, with a root mean square of 4.49. On their own k-mesh, these sums have 0.40 states per eV and atom at the Fermi level.", "The resistivity times λ is 14.7 × 10⁻¹⁶ Ω m² along a, 16.8 along c and 17.7 along b, with a harmonic mean of 16.3."]}, "run_times": {"this_property": ["r²SCAN single point with band energies, 21 runs (12 atoms, 192 k-points): from 12 s (bands at 65 k-points) to 98 s (bands at 900 k-points) on 16 vCPUs, summing to 10 min.", "BoltzTraP2, band interpolation and Boltzmann transport, 5 runs (12 atoms): from 7 s (6 bands, 65 irreducible k-points) to 39 s (7 bands, 2,428 irreducible k-points) on 4 vCPUs (AMD EPYC), summing to 72 s.", "BoltzTraP2, band interpolation and Boltzmann transport (12 atoms, 7 bands, 7,201 irreducible k-points): 3.2 min on 32 vCPUs (AMD EPYC).", "Together these used 4.5 vCPU-hours."]}}